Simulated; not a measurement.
{"formula": "TaSbSe4", "space_group": "C2/m", "property": "relaxed structure and formation energy", "method": {"name": "r²SCAN+rVV10", "program": "dft", "known_error": "On layered crystals in our tests, it missed measured formation enthalpies by 0.08 eV per atom and volumes by 1.9% on average. Its competing phases and elements may have used any of our builds. Put on one zero, their energies agreed within 0.13 meV per atom in nine of ten, but about one magnetic run in fifty ended in another state."}, "notes": ["A learned potential took the relaxation's first steps, and DFT finished it. No distortion of lower symmetry was looked for, except any that an order of spins or orbitals brings, so the crystal may be unstable against one.", "The values with spin–orbit coupling rest on a further run, with no atom moved. All the others leave it out.", "The hull is built from a list of measured and predicted phases of these elements, in the same method. Most of those were relaxed by a learned potential and then loosely by DFT, which in a few left the potential's cell as it was.", "In our tests the cohesive energies of 22 transition metals missed by 0.4 eV per atom on average, and a compound carries its elements' errors in proportion.", "The states at the Fermi level are averaged over about 0.1 eV.", "A label such as Se1 counts that element's sites, in the structure's order.", "The formation energy is relative to bcc Ta, rhombohedral Sb and trigonal Se.", "Our list of phases has no other structure of this formula, so none was compared."], "structure": {"cell": {"a": 13.728, "b": 3.722, "c": 6.811, "beta": 118.04}, "sites": [["Ta", "2a", 0, 0, 0], ["Sb", "2d", 0, 0.5, 0.5], ["Se", "4i", 0.1277, 0, 0.8211], ["Se", "4i", 0.3758, 0, 0.7262]], "relaxed_in": "r²SCAN+rVV10", "before_relaxation": {"source": "a calculated one from the Alexandria database", "space_group": "C2/m", "cell": {"a": 14.758, "b": 3.754, "c": 6.851, "beta": 115.54}, "sites": [["Ta", "2a", 0, 0, 0], ["Sb", "2d", 0, 0.5, 0.5], ["Se", "4i", 0.1176, 0, 0.8098], ["Se", "4i", 0.386, 0, 0.7385]]}}, "values": {"formation_energy_eV_per_atom": -0.588, "energy_above_hull_meV_per_atom": 21, "cohesive_energy_eV_per_atom": 4.24, "band_gap_eV": 0.0, "states_at_fermi_level_per_eV_per_atom": 0.18, "unenhanced_sommerfeld_coefficient_mJ_per_K2_per_mol_of_atoms": 0.42, "density_g_per_cm3": 6.69, "volume_Å3_per_atom": 25.59, "magnetic_order": "none", "formation_energy_with_spin_orbit_eV_per_atom": -0.583, "band_gap_with_spin_orbit_eV": 0.0, "states_at_fermi_level_with_spin_orbit_per_eV_per_atom": 0.17, "dimensions_of_bonding": 2, "is_polar": false, "nearest_neighbours_Å": {"Ta–Se": 2.56, "Sb–Se": 2.78}, "neighbours": {"Ta": "6 Se (2 at 2.56 and 4 at 2.62 Å) [TaSe₆ octahedron]", "Sb": "6 Se at 2.78 Å [SbSe₆ octahedron, angles 84 to 96°]", "Se1": "1 Ta at 2.56 Å and 2 Sb at 2.78 Å", "Se2": "2 Ta at 2.62 Å and 1 Sb at 2.78 Å"}, "shortest_distances_of_other_pairs_Å": {"Ta–Ta": 3.72, "Sb–Sb": 3.72, "Ta–Sb": 3.88}, "lowest_mixture_of_other_formulas": [{"formula": "Sb2Se3", "space_group": "Pnma", "share_of_atoms": 0.417, "formation_energy_eV_per_atom": -0.289, "structure_is_from": "the Materials Project"}, {"formula": "TaSe3", "space_group": "P2_1/m", "share_of_atoms": 0.333, "formation_energy_eV_per_atom": -0.762, "structure_is_from": "the Materials Project"}, {"formula": "TaSe2", "space_group": "P6_3/mmc", "share_of_atoms": 0.25, "formation_energy_eV_per_atom": -0.938, "structure_is_from": "the Materials Project"}], "energy_above_that_mixture_meV_per_atom": 21}, "notes_on_the_results": {"notes": ["Through its 6 Se, Ta shares edges with 2 Ta and 4 Sb. Through its 6 Se, Sb shares edges with 4 Ta and 2 Sb.", "The strongest bonds, judged by their lengths, form layers, and the shortest contact between those is Se–Se at 3.60 Å.", "No lower state came from starting with parallel spins.", "It has no gap, as the valence and conduction bands overlap, by at least 0.51 eV.", "With spin–orbit coupling it has no gap, as the valence and conduction bands overlap by at least 0.46 eV. Without it there is none, as they overlap by at least 0.51 eV. The two overlaps come from different k-points, so a change in them needn't all be the coupling's."]}, "run_times": {"relaxation_and_ground_state": ["The learned potential PET-MAD, first guess at the structure, which DFT may not use (6 atoms): 19 s on 4 vCPUs (AMD EPYC).", "r²SCAN+rVV10 single point, 2 runs (6 atoms): 10 s (240 k-points, light settings) and 17 s (60 k-points, spin-polarised) on 4 vCPUs (AMD EPYC).", "r²SCAN+rVV10 single point, 2 runs (6 atoms, 240 k-points, spin-polarised, light settings): 6 to 10 s each on 16 vCPUs (AMD EPYC).", "r²SCAN+rVV10 relaxation, 3 runs (6 atoms): from 9 s (240 k-points, 2 steps) to 24 s (648 k-points, 7 steps) on 16 vCPUs (AMD EPYC), summing to 46 s.", "r²SCAN+rVV10 single point with band energies, 2 runs (6 atoms, 288 k-points): 7 s (bands at 433 k-points) and 19 s (bands at 1,432 k-points) on 16 vCPUs (AMD EPYC).", "r²SCAN+rVV10 single point with band energies (6 atoms, 288 k-points, bands at 20 k-points): 14 s on 4 vCPUs (AMD EPYC).", "r²SCAN+rVV10 single point with density of states (6 atoms, 135 k-points, 1,080-point k-mesh for the density of states): 8 s on 16 vCPUs (AMD EPYC).", "r²SCAN+rVV10+SOC single point with density of states (6 atoms, 135 k-points, 1,080-point k-mesh for the density of states): 24 s on 16 vCPUs (AMD EPYC).", "r²SCAN+rVV10+SOC single point with band energies (6 atoms, 135 k-points, bands at 12 k-points): 10 s on 16 vCPUs (AMD EPYC).", "Together these used 39 vCPU-minutes."]}}